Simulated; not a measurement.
{"formula": "RuIr4Ga5", "space_group": "P4/mmm", "property": "relaxed structure and formation energy", "method": {"name": "r²SCAN", "program": "our DFT code", "known_error": "On alloys and other crystals with few anions or none in our tests, it missed measured formation enthalpies by 0.05 eV per atom and volumes by 1.5% on average. Its competing phases and elements may have used any of our builds. Put on one zero, their energies agreed within 0.13 meV per atom in nine of ten, but about one magnetic run in fifty ended in another state."}, "notes": ["A learned potential took the relaxation's first steps, and DFT finished it. No distortion of lower symmetry was looked for, except any that an order of spins or orbitals brings, so the crystal may be unstable against one.", "The values with spin–orbit coupling rest on a further run, with no atom moved. All the others leave it out. In our tests on six compounds, our DFT code and VASP differed by 0.01 eV per atom on average in the coupling's effect on the formation energy.", "The hull is built from a list of measured and predicted phases of these elements, in the same method. Most of those were relaxed by a learned potential and then loosely by DFT, which in a few left the potential's cell as it was.", "In our tests the cohesive energies of 22 transition metals missed by 0.4 eV per atom on average, and a compound carries its elements' errors in proportion.", "The states at the Fermi level are averaged over about 0.1 eV.", "A label such as Ir1 counts that element's sites, in the structure's order.", "The formation energy is relative to hcp Ru, fcc Ir and α-Ga.", "Our list of phases has no other structure of this formula, so none was compared."], "values": {"formation_energy_eV_per_atom": -0.449, "energy_above_hull_meV_per_atom": 19, "cohesive_energy_eV_per_atom": 5.35, "band_gap_eV": 0.0, "states_at_fermi_level_per_eV_per_atom": 0.19, "unenhanced_sommerfeld_coefficient_mJ_per_K2_per_mol_of_atoms": 0.44, "density_g_per_cm3": 14.73, "volume_Å3_per_atom": 13.74, "magnetic_order": "none", "formation_energy_with_spin_orbit_eV_per_atom": -0.427, "band_gap_with_spin_orbit_eV": 0.0, "states_at_fermi_level_with_spin_orbit_per_eV_per_atom": 0.18, "dimensions_of_bonding": 3, "is_polar": false, "nearest_neighbours_Å": {"Ru–Ga": 2.57, "Ir–Ga": 2.59}, "neighbours": {"Ru": "8 Ga at 2.57 Å, 2 Ir at 3.01 Å and 4 Ru at 3.02 Å", "Ir1": "8 Ga (4 at 2.59 and 4 at 2.66 Å), 1 Ru at 3.01 Å and 5 Ir (1 at 3.01 and 4 at 3.02 Å)", "Ir2": "8 Ga (4 at 2.61 and 4 at 2.64 Å) and 6 Ir (2 at 3.01 and 4 at 3.02 Å)", "Ga1": "8 Ir at 2.61 Å and 6 Ga (4 at 3.02 and 2 at 3.05 Å)", "Ga2": "4 Ru at 2.57 Å, 4 Ir at 2.66 Å and 6 Ga (1 at 2.85, 4 at 3.02 and 1 at 3.06 Å)", "Ga3": "8 Ir (4 at 2.59 and 4 at 2.64 Å) and 6 Ga (4 at 3.02, 1 at 3.05 and 1 at 3.06 Å)"}, "lowest_mixture_of_other_formulas": [{"formula": "RuIr5Ga6", "space_group": "Immm", "share_of_atoms": 0.6, "formation_energy_eV_per_atom": -0.467, "structure_is_from": "Alexandria"}, {"formula": "RuIr3Ga4", "space_group": "I4/mmm", "share_of_atoms": 0.4, "formation_energy_eV_per_atom": -0.472, "structure_is_by_analogy": true}], "energy_above_that_mixture_meV_per_atom": 19}, "structure": {"cell": {"a": 3.019, "c": 15.07}, "sites": [["Ru", "1a", 0, 0, 0], ["Ir", "2g", 0, 0, 0.2], ["Ir", "2g", 0, 0, 0.4], ["Ga", "1d", 0.5, 0.5, 0.5], ["Ga", "2h", 0.5, 0.5, 0.0945], ["Ga", "2h", 0.5, 0.5, 0.2975]], "relaxed_in": "r²SCAN", "before_relaxation": {"source": "a calculated one from the Alexandria database", "space_group": "P4/mmm", "cell": {"a": 3.05, "c": 15.252}, "sites": [["Ru", "1a", 0, 0, 0], ["Ir", "2g", 0, 0, 0.1998], ["Ir", "2g", 0, 0, 0.3999], ["Ga", "1d", 0.5, 0.5, 0.5], ["Ga", "2h", 0.5, 0.5, 0.0942], ["Ga", "2h", 0.5, 0.5, 0.2973]]}}, "notes_on_the_results": {"notes": ["The relaxed crystal is itself among the listed phases, one from Alexandria.", "No lower state came from starting with parallel or opposed spins."]}, "run_times": {"relaxation_and_ground_state": ["The learned potential PET-MAD, first guess at the structure, which DFT may not use (10 atoms): 11 s on 4 vCPUs (AMD EPYC).", "Our DFT code, r²SCAN single point, 9 runs: from 9 s (10 atoms, 64 k-points, spin-polarised) to 37 s (20 atoms, 128 k-points, spin-polarised, light settings) on 4 vCPUs (AMD EPYC), summing to 2.9 min.", "Our DFT code, r²SCAN single point (20 atoms, 128 k-points, spin-polarised, light settings): 15 s on 16 vCPUs (AMD EPYC).", "Our DFT code, r²SCAN relaxation (10 atoms, 288 k-points, 4 steps): 16 s on 4 vCPUs (AMD EPYC).", "Our DFT code, r²SCAN relaxation (10 atoms, 676 k-points, 4 steps): 11 s on 16 vCPUs (AMD EPYC).", "Our DFT code, r²SCAN single point with band energies (10 atoms, 324 k-points, bands at 169 k-points): 9 s on 16 vCPUs (AMD EPYC).", "Our DFT code, r²SCAN single point with density of states (10 atoms, 162 k-points, 1,296-point k-mesh for the density of states): 18 s on 4 vCPUs (AMD EPYC).", "Our DFT code, r²SCAN+SOC single point with density of states (10 atoms, 162 k-points, 1,296-point k-mesh for the density of states): 25 s on 16 vCPUs (AMD EPYC).", "Together these used 31 vCPU-minutes."]}}